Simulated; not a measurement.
{"formula": "YbBi2O4Cl", "space_group": "P4/mmm", "property": "lattice thermal conductivity", "of": {"temperature_K": 300}, "method": {"name": "the phonons' Boltzmann equation with three-phonon, four-phonon and isotope scattering but none by spins, and wave-like tunnelling between branches, on forces from r²SCAN", "program": "The DFT code, phono3py 4.13 and FourPhonon 1.3, with our own scripts for the force constants", "known_error": "In our test of r²SCAN near 300 K on 44 crystals that are bonded in three dimensions, it lay typically 13% above single crystals' measured values and 50% above polycrystals', and one in ten was off by a factor of 2. None of those was a metal or a magnet, or held hydrogen."}, "notes": ["The conductivity is a mean over directions, for the perfect lattice as it is at 0 K, whether or not that survives to this temperature.", "The force constants were fitted to the forces in 48 randomly displaced supercells, with Born charges found by perturbation theory with PBEsol+U, on the crystal as relaxed in that, with a U of 5.4 eV on Yb.", "The strongest bonds set the cubic forces' share, which says little of a loosely held atom.", "The carriers' medians are weighted by the heat that each mode carries, and that of the free path needn't be the product of the other two. These medians follow whichever modes still carry the heat, so more scattering can raise them.", "The carriers' speed along a direction is only its part that way, and the figures that name no direction are of the mean.", "Branches are counted from the lowest at each wavevector.", "The phonons' mesh has 1,575 wavevectors, and a listed mode's share of the heat is that of all its equivalent wavevectors together. The modes nearest Γ also stand for the longer waves that the mesh misses, so their shares, and those of the lowest frequencies, depend on the mesh.", "Tunnelling between branches is in the conductivity, and is left out of the shares of the heat and of the medians.", "The heat capacity and the diffusivity too are the vibrations' alone.", "Wavevectors q are in the reciprocal axes of the conventional cell.", "The vibrations are calculated without spin–orbit coupling, which can shift them with such heavy atoms.", "The remaining notes are on the crystal's structure and ground state.", "r²SCAN binds trivalent Yb too weakly, by about 0.6 eV for each Yb atom beyond its usual error, and divalent YbCl₂ by 0.4, in our tests against measurement. It also puts Yb's filled 4f levels too high, which narrows the gap of a compound of divalent Yb or closes it.", "Beside the open 4f shell of trivalent Ce, Eu or Yb, the gap in r²SCAN usually opens at the 4f levels, and was 4 to 8 times too narrow in our tests on five oxides.", "With spin–orbit coupling a gap in r²SCAN is usually too narrow, so it needn't be nearer the real one than the gap without.", "r²SCAN can choose the wrong magnetic order, or give one to a crystal that really has none."], "caution": "Some of these results are doubtful; see the notes after them.", "structure": {"cell": {"a": 3.835, "c": 8.955}, "sites": [["Yb", "1a", 0, 0, 0], ["Bi", "2h", 0.5, 0.5, 0.2762], ["O", "4i", 0, 0.5, 0.1511], ["Cl", "1b", 0, 0, 0.5]], "relaxed_in": "r²SCAN", "starting_structure": "a measured one from the Crystallography Open Database"}, "values": {"conductivity_W_per_m_K": 7.2, "conductivity_by_axis_W_per_m_K": {"a": 10, "b": 10, "c": 1.3}, "isotopically_pure_conductivity_W_per_m_K": 7.2, "conductivity_in_100_nm_grains_W_per_m_K": 5.3, "conductivity_by_axis_within_one_100_nm_grain_W_per_m_K": {"a": 7.6, "b": 7.6, "c": 0.88}, "frequency_below_which_heat_is_carried_in_100_nm_grains_cm-1": {"50%": 75, "90%": 331}, "percent_of_heat_by_the_lowest_three_branches_in_100_nm_grains": 58, "lattice_thermal_diffusivity_mm2_per_s": 3.3, "isochoric_heat_capacity_MJ_per_m3_K": 2.15, "heat_carriers": {"median_free_path_nm": 26, "median_speed_km_per_s": 2.1, "median_lifetime_ps": 12, "percent_of_heat_capacity_that_carries_half_the_heat": 3.5}, "heat_carriers_along_the_best_direction": {"median_speed_km_per_s": 2.0, "median_lifetime_ps": 12, "percent_of_heat_capacity_that_carries_half_the_heat": 2.3}, "heat_carriers_along_the_worst_direction": {"median_speed_km_per_s": 1.3, "median_lifetime_ps": 32, "percent_of_heat_capacity_that_carries_half_the_heat": 0.22}, "frequency_below_which_heat_is_carried_cm-1": {"50%": 61, "90%": 314}, "percent_of_heat_by_frequency_cm-1": {"0 to 50": 36, "50 to 100": 41, "100 to 150": 7, "150 to 200": 1, "200 to 250": 0, "250 to 300": 3, "300 to 350": 6, "350 to 400": 3, "over 400": 3}, "percent_of_heat_by_branch": {"1": 19, "2": 26, "3": 21, "4": 7, "5": 5, "6": 1, "7 to 24": 20}, "modes_that_carry_the_most_heat": [{"branch": 3, "at": "q = (1/15, 0, 0)", "equivalent_wavevectors": 4, "frequency_cm-1": 26, "speed_km_per_s": 4.4, "lifetime_ps": 40, "percent_of_heat": 1.8}, {"branch": 3, "at": "q = (1/15, 1/15, 1/7)", "equivalent_wavevectors": 8, "frequency_cm-1": 43, "speed_km_per_s": 4.5, "lifetime_ps": 27, "percent_of_heat": 1.8}, {"branch": 2, "at": "q = (1/15, 0, 0)", "equivalent_wavevectors": 4, "frequency_cm-1": 19, "speed_km_per_s": 3.1, "lifetime_ps": 78, "percent_of_heat": 1.7}, {"branch": 2, "at": "q = (2/15, 1/15, 1/7)", "equivalent_wavevectors": 16, "frequency_cm-1": 33, "speed_km_per_s": 2.8, "lifetime_ps": 36, "percent_of_heat": 1.6}, {"branch": 3, "at": "q = (1/15, 1/15, 0)", "equivalent_wavevectors": 4, "frequency_cm-1": 42, "speed_km_per_s": 4.8, "lifetime_ps": 33, "percent_of_heat": 1.4}, {"branch": 3, "at": "q = (2/15, 1/15, 1/7)", "equivalent_wavevectors": 16, "frequency_cm-1": 61, "speed_km_per_s": 3.8, "lifetime_ps": 16, "percent_of_heat": 1.3}, {"branch": 2, "at": "q = (2/15, 1/15, 0)", "equivalent_wavevectors": 8, "frequency_cm-1": 31, "speed_km_per_s": 2.9, "lifetime_ps": 49, "percent_of_heat": 1.2}, {"branch": 3, "at": "q = (1/15, 0, 1/7)", "equivalent_wavevectors": 8, "frequency_cm-1": 29, "speed_km_per_s": 3.8, "lifetime_ps": 22, "percent_of_heat": 1.2}], "heat_capacity_weighted_anharmonic_linewidth_percent_of_frequency": 2.5, "cubic_forces_at_classical_thermal_displacements_percent_of_harmonic": 15, "four_phonon_percent_of_heat_carrying_phonons_scattering": 8, "tunnelling_percent_of_conductivity": 3}, "ground_state": {"method": "r²SCAN", "program": "dft", "energy_above_hull_meV_per_atom": 0, "magnetic_order": "antiferromagnetic"}, "notes_on_the_results": {"notes": ["The forces are those of the antiferromagnetic state that was calculated, at 0 K. Its spins then have less symmetry than the crystal, so the fit averages the force constants over their domains, and misses the harmonic forces by 2.1%. Heat that the spins carry is left out, and so is their scattering of phonons. That scattering would lower the lattice's part, above all where the spins are disordered. In our test at 300 K, MnF₂, MnO and MnTe, and NiO and Fe₂O₃ with a U, came out at 0.7 to 1.4 times their measured conductivities, but Cr₂O₃ at 3.4 times.", "The conductivity would be 11% higher without four-phonon scattering, and unchanged in the relaxation-time approximation.", "Our own correction for the longest sound waves, which phono3py's mesh samples poorly, gives 5% of the conductivity.", "The grains' walls are taken to scatter every phonon. The conductivity in grains includes 0.23 W/(m K) of tunnelling, which was calculated again with the walls' scattering added to the modes' widths. The values by axis within one grain include tunnelling.", "Tunnelling isn't calculated again for the mean values without four-phonon scattering and with one isotope of each element, but is held at 0.23 W/(m K).", "By the fitted force constants, the lowest optical mode at Γ is 58 cm⁻¹, moving the atoms mostly perpendicular to c, with 95% of its kinetic energy on Bi; and the lowest mode of the waves that double the cell, at Z, is 24 cm⁻¹, moving the atoms mostly perpendicular to c, with 64% of its kinetic energy on Bi and 27% on Yb. Under 40 cm⁻¹ the fit can be off by tens of cm⁻¹, and can hide a weak instability. A mode can be low because its atoms are heavy, so these shares needn't show which atom is held most loosely.", "A separate calculation of its harmonic spectrum, by frozen waves, found no imaginary mode at its own wavevectors."]}, "run_times": {"this_property": ["Drawing of randomly displaced supercells: 1 s on 4 vCPUs (AMD EPYC).", "r²SCAN single point, 52 runs (spin-polarised): from 18 s (48 atoms, 2×2×2 k-mesh) to 2.0 min (80 atoms, 18 k-points) on 16 vCPUs (AMD EPYC), summing to 39 min.", "PBEsol+U single point, 4 runs (16 atoms, spin-polarised): from 9 s (24 k-points, light settings) to 35 s (40 k-points) on 4 vCPUs (AMD EPYC), summing to 81 s.", "PBEsol+U search for the lowest filling of the orbitals, 2 runs (16 atoms, spin-polarised, light settings): 14 s (12 k-points) and 23 s (8 k-points) on 4 vCPUs (AMD EPYC).", "PBEsol+U relaxation (16 atoms, 40 k-points, spin-polarised, 8 steps): 89 s on 4 vCPUs (AMD EPYC).", "PBEsol+U relaxation (16 atoms, 160 k-points, spin-polarised, 2 steps): 32 s on 16 vCPUs (AMD EPYC).", "PBEsol+U single point with band energies, 2 runs (16 atoms, 160 k-points, spin-polarised): 18 s (bands at 27 k-points) and 23 s (bands at 64 k-points) on 16 vCPUs (AMD EPYC).", "PBEsol+U DFPT permittivity and Born charges with their ground state (16 atoms, 84 k-points, 504-point k-mesh for the field's response in a reduced basis, spin-polarised): 6.3 min on 16 vCPUs (AMD EPYC).", "phono3py and FourPhonon, phonon Boltzmann transport with three-phonon scattering and randomly sampled four-phonon processes, after a fit of force constants to given forces (8 atoms, 1,575 three-phonon q-points): 3.2 min on 16 vCPUs (AMD EPYC).", "Together these used 13 vCPU-hours."]}}